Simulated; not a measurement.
{"formula": "Zr4AgZn", "space_group": "P4/mmm", "property": "relaxed structure and formation energy", "method": {"name": "r²SCAN", "program": "dft", "known_error": "On alloys and other crystals with few anions or none in our tests, it missed measured formation enthalpies by 0.05 eV per atom and volumes by 1.5% on average. Its competing phases and elements may have used any of our builds. Put on one zero, their energies agreed within 0.13 meV per atom in nine of ten, but about one magnetic run in fifty ended in another state."}, "notes": ["A learned potential took the relaxation's first steps, and DFT finished it. No distortion of lower symmetry was looked for, except any that an order of spins or orbitals brings, so the crystal may be unstable against one.", "The hull is built from a list of measured and predicted phases of these elements, in the same method. Most of those were relaxed by a learned potential and then loosely by DFT, which in a few left the potential's cell as it was.", "In our tests the cohesive energies of 22 transition metals missed by 0.4 eV per atom on average, and a compound carries its elements' errors in proportion.", "The states at the Fermi level are averaged over about 0.1 eV.", "A label such as Zr1 counts that element's sites, in the structure's order.", "The formation energy is relative to ω-Zr (lower in r²SCAN than its usual form), fcc Ag and hcp Zn."], "values": {"formation_energy_eV_per_atom": -0.151, "energy_above_hull_meV_per_atom": 5, "cohesive_energy_eV_per_atom": 4.67, "band_gap_eV": 0.0, "states_at_fermi_level_per_eV_per_atom": 0.81, "unenhanced_sommerfeld_coefficient_mJ_per_K2_per_mol_of_atoms": 1.91, "density_g_per_cm3": 7.15, "volume_Å3_per_atom": 20.82, "magnetic_order": "none", "dimensions_of_bonding": 3, "is_polar": false, "nearest_neighbours_Å": {"Zr–Zn": 2.91, "Zr–Ag": 3.03}, "neighbours": {"Zr1": "4 Zn at 2.91 Å and 9 Zr (4 at 3.13, 4 at 3.28 and 1 at 3.51 Å)", "Zr2": "4 Ag at 3.03 Å and 8 Zr (4 at 3.13 and 4 at 3.28 Å) [cuboctahedron]", "Ag": "8 Zr at 3.03 Å and 4 Ag at 3.28 Å [cuboctahedron]", "Zn": "8 Zr at 2.91 Å and 4 Zn at 3.28 Å"}, "lowest_mixture_of_other_formulas": [{"formula": "Zr2Ag", "space_group": "I4/mmm", "share_of_atoms": 0.5, "formation_energy_eV_per_atom": -0.097, "structure_is_from": "the Materials Project"}, {"formula": "ZrZn", "space_group": "Pm-3m", "share_of_atoms": 0.333, "formation_energy_eV_per_atom": -0.322, "structure_is_from": "the Materials Project"}, {"formula": "Zr", "share_of_atoms": 0.167}], "energy_above_that_mixture_meV_per_atom": 5}, "structure": {"cell": {"a": 3.276, "c": 11.637}, "sites": [["Zr", "2g", 0, 0, 0.3491], ["Zr", "2h", 0.5, 0.5, 0.1679], ["Ag", "1a", 0, 0, 0], ["Zn", "1d", 0.5, 0.5, 0.5]], "relaxed_in": "r²SCAN", "before_relaxation": {"source": "a calculated one from the Alexandria database", "space_group": "P4/mmm", "cell": {"a": 3.284, "c": 11.704}, "sites": [["Zr", "2g", 0, 0, 0.3488], ["Zr", "2h", 0.5, 0.5, 0.1686], ["Ag", "1a", 0, 0, 0], ["Zn", "1d", 0.5, 0.5, 0.5]]}}, "notes_on_the_results": {"notes": ["Learned potentials relaxed some other structures of this formula and put them higher, and DFT didn't calculate them. The nearest is in space group F-43m, and is estimated to lie about 120 meV per atom higher.", "The relaxed crystal is itself among the listed phases, one from Alexandria.", "No lower state came from starting with parallel or opposed spins."]}, "run_times": {"relaxation_and_ground_state": ["The learned potential PET-MAD, first guess at the structure, which DFT may not use (6 atoms): 10 s on 4 vCPUs (AMD EPYC).", "r²SCAN single point, 16 runs: from 8 s (6 atoms, 256 k-points, light settings) to 25 s (12 atoms, 128 k-points, spin-polarised, light settings) on 4 vCPUs (AMD EPYC), summing to 4.3 min.", "r²SCAN relaxation (6 atoms, 288 k-points, 5 steps): 15 s on 4 vCPUs (AMD EPYC).", "r²SCAN relaxation (6 atoms, 726 k-points, 4 steps): 9 s on 16 vCPUs (AMD EPYC).", "r²SCAN single point with band energies (6 atoms, 392 k-points, bands at 164 k-points): 20 s on 4 vCPUs (AMD EPYC).", "Together these used 23 vCPU-minutes."]}}